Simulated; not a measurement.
{"formula": "Sr3Ca2YTe6", "space_group": "C2/m", "property": "relaxed structure and formation energy", "method": {"name": "r²SCAN+rVV10", "program": "dft"}, "notes": ["A learned potential took the relaxation's first steps, and DFT finished it. No distortion of lower symmetry was looked for, except any that an order of spins or orbitals brings, so the crystal may be unstable against one.", "The values with spin–orbit coupling rest on a further run, with no atom moved. All the others leave it out.", "The hull is built from a list of measured and predicted phases of these elements, in the same method. Most of those were relaxed by a learned potential and then loosely by DFT, which in a few left the potential's cell as it was.", "In our tests the cohesive energies of 22 transition metals missed by 0.4 eV per atom on average, and a compound carries its elements' errors in proportion.", "The states at the Fermi level are averaged over about 0.1 eV.", "A label such as Sr1 counts that element's sites, in the structure's order.", "Our list of phases has no other structure of this formula, so none was compared."], "values": {"formation_energy_eV_per_atom": -1.904, "energy_above_hull_meV_per_atom": 22, "cohesive_energy_eV_per_atom": 4.37, "band_gap_eV": 0.0, "states_at_fermi_level_per_eV_per_atom": 0.23, "unenhanced_sommerfeld_coefficient_mJ_per_K2_per_mol_of_atoms": 0.53, "density_g_per_cm3": 4.94, "volume_Å3_per_atom": 33.56, "magnetic_order": "none", "formation_energy_with_spin_orbit_eV_per_atom": -1.895, "band_gap_with_spin_orbit_eV": 0.0, "states_at_fermi_level_with_spin_orbit_per_eV_per_atom": 0.23, "dimensions_of_bonding": 3, "is_polar": false, "nearest_neighbours_Å": {"Y–Te": 3.12, "Ca–Te": 3.16, "Sr–Te": 3.27}, "neighbours": {"Sr1 and Sr2": "6 Te at 3.27 to 3.32 Å [SrTe₆ octahedron, angles 86 to 94°]", "Ca": "6 Te (2 at 3.16, 1 at 3.17 and 3 at 3.18 Å) [CaTe₆ octahedron, angles 86 to 93°]", "Y": "6 Te (2 at 3.12 and 4 at 3.14 Å) [YTe₆ octahedron]", "Te1": "1 Y at 3.12 Å, 2 Ca at 3.18 Å and 3 Sr (2 at 3.29 and 1 at 3.32 Å)", "Te2": "3 Ca (2 at 3.16 and 1 at 3.17 Å) and 3 Sr (2 at 3.27 and 1 at 3.28 Å)", "Te3": "2 Y at 3.14 Å, 1 Ca at 3.18 Å and 3 Sr (1 at 3.29 and 2 at 3.32 Å)"}, "lowest_mixture_of_other_formulas": [{"formula": "SrTe", "space_group": "Fm-3m", "share_of_atoms": 0.5, "formation_energy_eV_per_atom": -2.04, "structure_is_from": "the Materials Project"}, {"formula": "CaTe", "space_group": "Fm-3m", "share_of_atoms": 0.333, "formation_energy_eV_per_atom": -1.927, "structure_is_from": "the Materials Project"}, {"formula": "YTe", "space_group": "P6_3/mmc", "share_of_atoms": 0.167, "formation_energy_eV_per_atom": -1.578, "structure_is_by_analogy": true}], "energy_above_that_mixture_meV_per_atom": 22}, "structure": {"cell": {"a": 19.908, "b": 4.543, "c": 9.16, "beta": 103.53}, "sites": [["Sr", "2a", 0, 0, 0], ["Sr", "4i", 0.3325, 0, 0.6674], ["Ca", "4i", 0.3333, 0, 0.165], ["Y", "2c", 0, 0, 0.5], ["Te", "4i", 0.1611, 0, 0.589], ["Te", "4i", 0.1693, 0, 0.0764], ["Te", "4i", 0.4976, 0, 0.2626]], "relaxed_in": "r²SCAN+rVV10", "before_relaxation": {"source": "a calculated one from the Alexandria database", "space_group": "C2/m", "cell": {"a": 20.061, "b": 4.581, "c": 9.228, "beta": 103.52}, "sites": [["Sr", "2a", 0, 0, 0], ["Sr", "4i", 0.3325, 0, 0.6676], ["Ca", "4i", 0.3333, 0, 0.166], ["Y", "2c", 0, 0, 0.5], ["Te", "4i", 0.1608, 0, 0.5884], ["Te", "4i", 0.1692, 0, 0.0757], ["Te", "4i", 0.4976, 0, 0.2635]]}}, "notes_on_the_results": {"notes": ["Through its 6 Te, Sr1 shares edges with 6 Sr, 4 Ca and 2 Y, and corners with 2 Ca and 4 Y. Through its 6 Te, Sr2 shares edges with 6 Sr, 4 Ca and 2 Y, and corners with 5 Ca and 1 Y. Through its 6 Te, Ca shares edges with 6 Sr, 4 Ca and 2 Y, and corners with 6 Sr. Through its 6 Te, Y shares edges with 6 Sr, 4 Ca and 2 Y, and corners with 6 Sr.", "The formation energy is relative to fcc Sr (ferromagnetic in r²SCAN+rVV10, unlike the real metal; the moments lower that metal by about 8 meV per Sr atom), fcc Ca, hcp Y (ferromagnetic in r²SCAN+rVV10, unlike the real metal; the moments lower that metal by about 40 meV per Y atom) and trigonal Te.", "The YTe in the mixture lies 35 meV per atom below a measured form, which is in space group Fm-3m (COD 9008769).", "No lower state came from starting with parallel spins. The first, coarse run had moments, which died in the relaxation.", "Its Fermi level lies about 0.7 eV above a gap of about 1.6 eV, with 1 electron between them for every 12 atoms."], "on_the_method": {"known_error": "On compounds with a large volume per atom in our tests, it missed measured formation enthalpies by 0.06 eV per atom and volumes by 1.7% on average. Its competing phases and elements may have used any of our builds. Put on one zero, their energies agreed within 0.13 meV per atom in nine of ten, but about one magnetic run in fifty ended in another state."}}, "run_times": {"relaxation_and_ground_state": ["The learned potential PET-MAD, first guess at the structure, which DFT may not use (12 atoms): 15 s on 4 vCPUs (AMD EPYC).", "r²SCAN+rVV10 single point (12 atoms, 24 k-points, spin-polarised): 18 s on 4 vCPUs (AMD EPYC).", "r²SCAN+rVV10 single point, 4 runs (12 atoms): from 8 s (96 k-points, light settings) to 15 s (96 k-points, spin-polarised, light settings) on 16 vCPUs (AMD EPYC), summing to 49 s.", "r²SCAN+rVV10 relaxation, 2 runs (12 atoms, 96 k-points, spin-polarised, 4 steps): 22 to 26 s each on 16 vCPUs (AMD EPYC).", "r²SCAN+rVV10 single point with band energies (12 atoms, 135 k-points, bands at 178 k-points): 24 s on 16 vCPUs (AMD EPYC).", "r²SCAN+rVV10 single point with density of states (12 atoms, 80 k-points, 640-point k-mesh for the density of states): 24 s on 16 vCPUs (AMD EPYC).", "r²SCAN+rVV10+SOC single point with density of states (12 atoms, 80 k-points, 640-point k-mesh for the density of states): 90 s on 16 vCPUs (AMD EPYC).", "Together these used 65 vCPU-minutes."]}}